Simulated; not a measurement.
{"formula": "ScTiIrCu", "space_group": "F-43m", "property": "Bader charges", "method": {"name": "r²SCAN, with Bader's analysis of the density", "program": "our DFT code", "known_error": "In our tests on over 100 crystals, our DFT code's and VASP's mean charges of an element differed by 0.01 e in the median, and by about 0.3 e at most, in perchlorates, where our DFT code's match a calculation with all the electrons."}, "notes": ["A Bader charge is not an oxidation state: in a salt it's usually smaller, and in an alloy it also counts how the atoms share the space.", "Our own script averages the atoms' charges, and gives any maximum of the density on a bond between two like atoms of a non-metal or metalloid to those atoms.", "Electrons between the atoms, as in an electride, count as an atom's unless the density has a maximum there.", "The values leave out spin–orbit coupling."], "values": {"mean_charges_e": {"Sc": 1.58, "Ti": 1.43, "Ir": -2.3, "Cu": -0.71}, "mean_basin_volumes_Å3": {"Sc": 9.8, "Ti": 10.3, "Ir": 26.4, "Cu": 16.0}}, "structure": {"cell": {"a": 6.3}, "sites": [["Sc", "4a", 0, 0, 0], ["Ti", "4b", 0.5, 0.5, 0.5], ["Ir", "4c", 0.25, 0.25, 0.25], ["Cu", "4d", 0.75, 0.75, 0.75]], "relaxed_in": "r²SCAN", "starting_structure": "a calculated one from the Alexandria database"}, "ground_state": {"method": "r²SCAN", "program": "our DFT code", "energy_above_hull_meV_per_atom": 67, "magnetic_order": "none"}, "run_times": {"this_property": ["Our DFT code, r²SCAN single point with Bader charges (4 atoms, 15×15×15 k-mesh): 11 s on 4 vCPUs (AMD EPYC)."]}}